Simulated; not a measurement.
{"formula": "SrCaSi2", "space_group": "Pmc2_1", "property": "optical response and colour of a metal", "method": {"name": "r²SCAN", "program": "dft", "known_error": "In our tests on 21 metals, its reflectance near 633 nm missed the measured one by 4 percentage points in the median, but by 19 to 28 in copper, TiN and AuAl₂, and in an earlier test by 38 in VN."}, "notes": ["The spectrum is that of independent particles, without local fields or spin–orbit coupling. The free electrons' damping isn't calculated, but taken as 0.1 eV. The transitions between bands are smeared by 0.1 eV, and their lifetimes, which would smooth peaks and dips, are left out.", "A reflectance is a flat surface's at normal incidence, and the colour is that of its mirror reflection in daylight. They and ε are means over polarisations. The film is free-standing and has that mean ε, and the sunlight is AM1.5G. The sphere is far smaller than the wavelength, and a value for a range is a mean over photon energy. The dip is the lowest clear local minimum from 390 to 750 nm, and its place is only rough.", "The lowest plasmon is taken as the first energy at which ε₁ rises through zero with an ε₂ under 2, or under 5 if that zero is sharp. The strongest peak of energy loss can lie far higher. Over 8 eV ε₁ often grazes zero, so the plasmon can be many eV wide, and another zero could have counted. Its energy hasn't been tested against measurement."], "caution": "The crystal's structure or ground state is in some doubt; see the notes after the results.", "values": {"unscreened_plasma_energy_of_free_electrons_eV": 2.04, "least_unscreened_plasma_energy_over_polarisations_eV": 1.54, "polarisation_of_plasmon_and_onset": "along a", "lowest_plasmon_eV": 12.57, "interband_onset_eV": null, "reflectance_percent": {"450 nm": 36, "550 nm": 46, "633 nm": 42, "650 nm": 40}, "permittivity_at_633_nm": {"ε1": 16, "ε2": 12}, "dip_in_reflectance": {"wavelength_nm": 480, "reflectance_percent": 33}, "interband_ε2": {"0.5 eV": 6.8, "0.75 eV": 10, "1 eV": 12, "1.25 eV": 9.7, "1.5 eV": 6.1, "2 eV": 13, "3 eV": 14, "5 eV": 6.8}, "colour_CIELAB": {"L*": 72, "a*": -3, "b*": 9, "C*": 10}, "sunlight_absorbed_by_an_opaque_piece_percent": 62, "daylight_through_a_10_nm_film_percent": 29, "width_of_hyperbolic_range_eV": 0.0, "absorption_of_a_small_sphere_in_water_um2_per_um3": {"400 to 700 nm": 11, "700 to 1350 nm": 5.2}, "mean_interband_ε2_from_800_to_2500_nm": 9.5}, "structure": {"cell": {"a": 3.974, "b": 5.983, "c": 8.65}, "sites": [["Sr", "2a", 0, 0.1375, 0], ["Ca", "2b", 0.5, 0.3623, 0.362], ["Si", "2a", 0, 0.3697, 0.6445], ["Si", "2b", 0.5, 0.1517, 0.713]], "relaxed_in": "r²SCAN", "starting_structure": "a calculated one from the Alexandria database"}, "ground_state": {"method": "r²SCAN", "program": "dft", "energy_above_hull_meV_per_atom": 25, "magnetic_order": "none"}, "notes_on_the_results": {"notes": ["The free electrons' plasma energy is 2.04 eV (2.5 along a, 1.5 along b and 2.0 along c). The plasmon is given for light polarised along a, where the crystal conducts best. That polarisation's ε₁ first rises through zero at 0.52 eV, but with an ε₂ of 8.6 that is too damped to count as a plasmon. The lowest zero that is sharp, or has little loss, is the plasmon at 12.57 eV.", "Up to 8 eV, the mean ε₂ of the transitions between bands has local peaks of 12 at 1.0 eV, 18 at 2.2 eV and 16 at 3.2 eV. For light polarised along a, the ε₂ of the transitions between bands is already over 1 at 0.3 eV, the lowest energy that is looked at, so no onset is given. A clear window, in which it stays under 1 just above the plasmon, is looked for only where the plasmon lies under 5 eV.", "At 633 nm, by axis, ε is 23 + 17i along a, 14 + 8.6i along b and 9.9 + 11i along c. Depending on the polarisation, it reflects 49% along a, 38% along b and 38% along c, a contrast of 11 points.", "Between 0.5 and 5 eV, a small sphere of it in water absorbs with its most prominent peak at 2.48 eV, where its cross-section for each volume is 18 μm² per μm³ and ε is 2.9 + 8.9i for the polarisation that absorbs most. By 5 eV that cross-section has risen further, to 78. The sphere's plasmon needs ε₁ near −3.5 and a small ε₂.", "From 3.22 eV to 4.57 eV, ε₁ is negative for one polarisation and positive for another, and that is the widest of several such stretches. But to count as hyperbolic it has to be larger in size than ε₂ in both, and no such range is 0.05 eV wide. Within that stretch it comes nearest at 4.12 eV, where ε is −4.5 + 11i along a, 1.9 + 11i along b and 3.8 + 9.6i along c.", "The remaining notes are on the crystal's structure and ground state.", "Another structure of this formula, one from OQMD in space group Amm2, lies 11 meV per atom below the crystal."]}, "run_times": {"this_property": ["r²SCAN single point with independent-particle optics (8 atoms, 288 k-points, 144-point k-mesh for the optics, 106 bands, k·p interpolation between the k-points): 68 s on 4 vCPUs (AMD EPYC)."]}}